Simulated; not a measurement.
{"formula": "Mg6TiO8", "space_group": "Fm-3m", "property": "point defect", "of": {"defect": "N on O's site", "site": ["O", "24e", 0.2319, 0, 0]}, "method": {"name": "HSE06 supercell at one k-point, with the atoms held where r²SCAN left them after a search in PBEsol, and corrected for its size", "program": "VASP 6.6.1, with our DFT code for the band gap and the permittivities, and pydefect 0.10.1 for the correction", "known_error": "Only two deep acceptors' levels were checked, which were 0.06 and 0.13 eV deeper than measured."}, "notes": ["Each charge's spin was chosen at a k-point that splits degenerate levels, and in PBEsol unless another came close there, so a higher one may be the true one. Only the nearest neighbours are listed, so longer bonds may be left out.", "The remaining notes are on the crystal's structure and ground state.", "In a wide-gap oxide of Ti, V, Nb, Ta, Mo or W, the gap in r²SCAN is typically 0 to 15% below the measured edge of absorption, by our tests."], "caution": "Some of these results are doubtful; see the notes after them.", "structure": {"cell": {"a": 8.427}, "sites": [["Mg", "24d", 0, 0.25, 0.25], ["Ti", "4a", 0, 0, 0], ["O", "8c", 0.25, 0.25, 0.25], ["O", "24e", 0.2319, 0, 0]], "relaxed_in": "r²SCAN", "starting_structure": "a calculated one, made by putting other elements into a structure from the Materials Project or the Crystallography Open Database and relaxing it with the learned potential PET-OMat"}, "values": {"host_band_gap_eV": 5.47, "stable_charges": [3, 1, 0, -1], "transition_levels": [{"charges": "+3/+1", "above_valence_band_eV": 0.26, "below_conduction_band_eV": 5.2}, {"charges": "+1/0", "above_valence_band_eV": 1.22, "below_conduction_band_eV": 4.25}, {"charges": "0/-1", "above_valence_band_eV": 2.12, "below_conduction_band_eV": 3.35}]}, "ground_state": {"method": "r²SCAN", "program": "our DFT code", "energy_above_hull_meV_per_atom": 32, "magnetic_order": "none"}, "notes_on_the_results": {"notes": ["Charges from +3 to −1 were calculated, in a supercell of 90 atoms whose images lie 10.3 Å apart. There, at one mean-value k-point, away from Γ, VASP relaxed 22 defect structures with PBEsol, and then, with r²SCAN, the best at each charge that the defect held. A relaxation stops, often at its first step in the second functional, once it is predicted to gain under 4 meV more in the first or 8 meV in the second, and that gain is counted. One that runs out of steps may have up to 50 meV left. The size correction (after Kumagai and Oba) uses a static permittivity of 11.9. Of two sites it is on the one that is lowest at a charge of −1, by 0.37 eV in PBEsol. Its other charges were started only there, and on another site its levels may differ.", "VASP then ran HSE06 on five of the defect's structures and on the perfect cell, with the atoms held. Those are the states that were stable in r²SCAN or might become so, and the hybrid hasn't tested any other charge. The valence-band top is the perfect cell's highest level, moved by r²SCAN's step from its k-point to the true top, and the gap of 5.5 eV is HSE06's by our DFT code.", "As the Fermi level rises through the gap, the defect's charge goes from +3 to +1, then 0, then −1. (+3/+1) lies 0.26 eV above the valence-band top and 5.20 eV below the conduction-band bottom. It takes more than one electron at once (negative U), and there the charge +2 lies 0.14 eV higher. (+1/0) lies 1.22 eV above the valence-band top and 4.25 eV below the conduction-band bottom. (0/−1) lies 2.12 eV above the valence-band top and 3.35 eV below the conduction-band bottom.", "Counting from the valence-band top, the study from r²SCAN's energies, in the same gap, has (+2/+1) at 0.54 eV; (+1/0) at 1.27 eV; (0/−1) at 2.29 eV.", "At a charge of −1, it has 1 Ti at 1.83 Å and 4 Mg at 2.10 Å, where O had 1 Ti at 1.95 Å and 4 Mg at 2.11 Å. At a charge of 0, with one unpaired electron and 68% of the atoms' spin on one N, it has 1 Ti at 1.95 Å and 4 Mg at 2.17 Å, where O had 1 Ti at 1.95 Å and 4 Mg at 2.11 Å. At a charge of +1, with two unpaired electrons and 76% of the atoms' spin on one N, it has 4 Mg at 2.22 Å and 1 Ti at 2.25 Å, where O had 1 Ti at 1.95 Å and 4 Mg at 2.11 Å. At a charge of +3, it has 1 O at 1.32 Å, 1 Mg at 1.92 Å and 1 Ti at 1.92 Å, where O had 1 Ti at 1.95 Å and 4 Mg at 2.11 Å (of which 3 Mg are now 2.81 to 3.72 Å away), and lies 1.6 Å off the site.", "At a charge of +3, HSE06 leaves a force of 1.4 eV/Å, net of any in the perfect cell, on an atom, so that state might gain up to some tenths of an eV by relaxing.", "That near the valence-band top, and at so high a charge, (+3/+1) may not lie in the gap at all, given the error of the correction for the cell's size.", "In r²SCAN another spin lay about as low at a charge of +2. The hybrid wasn't run with that spin, so such a charge may be more stable than it seems here.", "In the study in r²SCAN, the last hole at a charge of +3 is bound hardly more deeply, if at all, than one that traps itself in the perfect crystal, which gains 0.58 eV with its self-interaction avoided. So it may belong or pass to the host, and that charge may not be stable. In such a compound of Ti, HSE06's gap may be too wide as well as too narrow, and the levels' depths err with it."]}, "run_times": {"this_property": ["Our DFT code, r²SCAN single point (15 atoms, 4×4×4 k-mesh): 7 s on 4 vCPUs (AMD EPYC).", "Our DFT code, HSE06 single point with band energies (15 atoms, 4×4×4 k-mesh, bands at 1 k-point): 16 s on 16 vCPUs (AMD EPYC).", "Our DFT code, r²SCAN single point with band energies (15 atoms, 5×5×5 k-mesh, bands at 4 k-points): 6 s on 4 vCPUs (AMD EPYC).", "Our DFT code, r²SCAN DFPT Γ-point phonons, permittivity and Born charges with their ground state (15 atoms, 4×4×4 k-mesh, further k-points of its own for the field's response): 20 s on 16 vCPUs (AMD EPYC).", "pydefect, finite-size charge corrections, 28 runs: 2 to 3 s each on 4 vCPUs, summing to 69 s.", "Its runs, timed or not, include those on the perfect crystal, and the semilocal search for the defect's structures."]}}